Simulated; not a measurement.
{"property": "XPS core-level shifts at a defect", "host": "bulk 2H-MoS₂", "formula": "MoS2", "space_group": "P6_3/mmc", "defect": "C on a site of S next to Re on a site of Mo", "symbol": "C_S–Re_Mo(-1)", "charge": -1, "series": ["Core-level shifts of C in bulk 2H-MoS₂", "Core-level shifts of Re in bulk 2H-MoS₂", "Core-level shifts of the host's atoms around a guest on a site of S next to Re on a site of Mo in bulk 2H-MoS₂"], "method": "Every value is calculated by DFT, and not measured, in the plane-wave PAW program VASP 6.6.1. The cell has 120 sites, on the measured lattice (Physical Review B 65, 0921051, 2002), with one mean-value k-point, a cutoff of 410 eV and the PAW files C, Mo_sv, Re_pv and S_GW. The start is the lowest state of this charge in an earlier search of many sites, shapes and spins, in r²SCAN and HSE06. Its relaxation is in the meta-GGA r²SCAN, as a closed shell. That state's bonds, charges and core levels are used to choose at most three atoms, within 5.5 Å of the defect. On that structure, r²SCAN, the screened hybrid HSE06 and the GGA PBEsol give each one's binding energy as the difference of two total energies (ΔSCF), without and with a whole core hole. Its electron leaves the cell, the valence electrons relax, and the atoms and the other core electrons are held. The hole has no spin, and there is no spin–orbit coupling. Such an energy holds a constant of the PAW file, so only its shift is given, from a reference in the same supercell. Our own code aligns each cell with the perfect one by its far atoms' core levels, and takes out the potential of a charged defect's images, as Kumagai and Oba's point charges (Phys. Rev. B 89, 195205) in the crystal's calculated static permittivity. Bader charges are from critic2, with the smooth valence density summed in the whole density's basins, so they can differ from all-electron ones. The warm-ups start from neutral atoms' density, which in a charged cell draws a harmless warning from VASP's mixer (BRMIX).", "definitions": "A positive shift is to a higher binding energy. It's that between two peaks of one sample, with one Fermi level, in the limit of few defects. A defect that moves the Fermi level also moves all the peaks together, which isn't counted. A charged defect's own potential is counted, with no screening by free carriers or by a nearby defect of the other sign. The initial-state part is from the Kohn–Sham core level in the ground state, and the screening part is the rest, which is negative where the electrons screen the hole better than at the reference. The final state is the one that an SCF with a closed shell reached, and there are no satellites, widths or intensities. Few atoms lie beside a dilute defect, so a shift doesn't show that its peak could be seen. A small v is a vacancy.", "lab_check": "This method missed its lab check, whose mark was a mean miss of 25%. On 36 shifts of a host's atom with one or two known bonds changed, r²SCAN's mean miss was 0.63 eV, or 56% of the measured shifts' mean size (59% in HSE06 and 52% in PBEsol). Of the 34 that were measured at 0.3 eV or more, it gave 33 the right sign and 1 almost no shift, but it gave the smaller shift of Si–H in silicon the wrong sign. All are lines of O, C, Si, Ge or As, so no metal's line was checked, and none was measured at a lone defect in a bulk crystal. They are of the same bond at a surface, at an interface or in a film, where its strain, screening and charge differ. Our shift was too large in 13 of the 14 where our defect was charged (mostly O–H), and too small in 15 of the 22 where it was neutral. On 6 shifts between two forms of a guest, mostly in heavily doped or implanted samples, r²SCAN's mean miss was 2.55 eV (89%), with every sign right. Most of that miss is from two shifts in SiO₂ between forms of opposite charge, which it made about 2.5 times too large.", "known_error": "In our tests in r²SCAN, a cell about twice as large moved 35 shifts at 16 charged defects by a mean 0.02 eV (1.5% of their mean size) and at most 0.08, and 12 shifts at 6 neutral ones by a mean 0.04 eV (6%) and at most 0.15, at a deep defect in silicon. A cutoff of 600 eV with harder PAW files for the light elements moved 20 shifts by a mean 0.01 eV (0.7%). Like atoms' core levels in the perfect cells differ by up to 0.04 eV, and mostly by under 0.01, so a shift of under 0.1 eV means little. Searching 61 defects again, with three times the random moves, found a lower state at 7 of their 183 stable charges (4%).", "notes": ["Re's PAW file holds its 5s shell frozen. It wasn't tested, but in our tests on gas molecules such files made Hf's, Ta's and Pt's 4f shifts 20, 16 and 3% larger than all-electron ΔSCF's in PySCF.", "In our test on one pair of gas molecules, the frozen core of this PAW file for Mo made the Mo 3d shift 7% larger than all-electron ΔSCF's in PySCF."], "lines": [{"line": "C 1s", "atom": "C1", "which": "the defect's own C", "neighbours_in_r²SCAN": "1 Re at 1.97 Å and 2 Mo at 2.05 Å", "Bader_charge_in_r²SCAN_e": -0.89, "against": "the line of C_S(-2) in the same crystal", "shift_eV": {"r²SCAN": 0.7, "HSE06": 0.72, "PBEsol": 0.65}, "agreement_between_methods": "The three methods agree on the sign. They span 0.07 eV, or 10% of their mean size.", "parts_in_r²SCAN_eV": {"initial_state": 0.67, "screening": 0.03}, "alignment_and_images_included_in_r²SCAN_eV": 0.21, "reference_sites_in_r²SCAN": [{"neighbours": "3 Mo at 2.02 to 2.03 Å", "Bader_charge_e": -0.96}]}, {"line": "Re 4f", "atom": "Re2", "which": "the defect's own Re", "neighbours_in_r²SCAN": "1 C at 1.97 Å and 5 S at 2.40 to 2.41 Å", "Bader_charge_in_r²SCAN_e": 1.06, "against": "the line of Re_Mo(+1) in the same crystal", "shift_eV": {"r²SCAN": -1.07, "HSE06": -1.07, "PBEsol": -1.05}, "agreement_between_methods": "The three methods agree on the sign. They span 0.02 eV, or 2% of their mean size.", "parts_in_r²SCAN_eV": {"initial_state": -1.12, "screening": 0.05}, "alignment_and_images_included_in_r²SCAN_eV": -0.58, "reference_sites_in_r²SCAN": [{"neighbours": "6 S at 2.38 Å", "Bader_charge_e": 0.96}]}, {"line": "Mo 3d", "atom": "Mo3", "which": "the Mo whose bonds the defect changes most, or one of several such, which is on or near a site of its own, 2.1 Å from the nearest part of the defect", "neighbours_in_r²SCAN": "1 C at 2.05 Å and 5 S at 2.41 to 2.42 Å", "Bader_charge_in_r²SCAN_e": 1.32, "against": "the line of Mo in the perfect crystal", "shift_eV": {"r²SCAN": -0.57, "PBEsol": -0.55}, "no_value": {"HSE06": "A run crashed, or passed its limit of time or memory."}, "agreement_between_methods": "The two methods agree on the sign. They span 0.02 eV, or 4% of their mean size.", "parts_in_r²SCAN_eV": {"initial_state": -0.61, "screening": 0.04}, "alignment_and_images_included_in_r²SCAN_eV": -0.35, "reference_sites_in_r²SCAN": [{"neighbours": "6 S at 2.40 Å", "Bader_charge_e": 1.26}]}], "structure_in_r²SCAN": {"shape": "One C lies 0.51 Å from a 3-fold site of S, with 1 Re at 1.97 Å and 2 Mo at 2.05 Å. One Re lies on a 6-fold site of Mo, with 1 C at 1.97 Å, 5 S at 2.40 to 2.41 Å and 2 Mo at 2.96 to 2.97 Å. Those two atoms are 1.97 Å apart.", "largest_force_eV_per_Å": 0.03, "triplet_above_the_closed_shell_at_this_structure_and_k_point_eV": 0.68, "nearest_and_most_shifted_atoms": {"columns": "atom, x, y and z (Å from the defect's middle), Bader charge (e), and initial-state shift (eV; C 1s, Mo 3d, Re 4f and S 2p) from its own site in the perfect crystal, or for one of the defect's own atoms from its reference", "rows": ["C1 0.000 0.840 -0.516 -0.89 +0.67", "Re2 0.000 -0.840 0.517 +1.06 -1.12", "Mo3 -1.516 1.708 0.560 +1.32 -0.61", "Mo4 1.517 1.708 0.561 +1.32 -0.61", "S5 -1.529 -1.859 -1.021 -0.60 -0.29", "S6 1.530 -1.859 -1.020 -0.60 -0.29", "S7 0.001 0.840 2.232 -0.58 -0.38", "S8 -1.545 -1.881 2.049 -0.61 -0.27", "S9 1.546 -1.882 2.048 -0.61 -0.27", "S10 1.567 3.535 -1.024 -0.65 -0.50", "S11 -1.566 3.536 -1.024 -0.65 -0.51", "Mo12 -3.158 -0.977 0.514 +1.28 -0.30", "Mo13 3.160 -0.977 0.514 +1.28 -0.30", "S14 -3.129 0.854 -1.033 -0.65 -0.49", "S15 3.130 0.854 -1.032 -0.65 -0.49", "Mo16 -1.572 -3.747 0.516 +1.25 -0.39", "S17 -1.583 3.582 2.083 -0.66 -0.46", "S18 1.584 3.581 2.084 -0.66 -0.46"]}, "references": {"C_S(-2)": "One C lies 0.51 Å from a 3-fold site of S, with 3 Mo at 2.02 to 2.03 Å.", "Re_Mo(+1)": "One Re lies on a 6-fold site of Mo, with 6 S at 2.38 Å."}, "primitive_cell_Å": ["3.1690 0.0000 0.0000", "-1.5845 2.7444 0.0000", "0.0000 0.0000 12.3240"], "supercell_matrix": [[4, 0, 0], [0, -1, -1], [3, 5, 0]], "nearest_image_Å": 12.7}, "run_times": ["r²SCAN relaxation in VASP, with core levels and a triplet's single point, 3 runs (120 atoms): 680 to 1,584 s each on 16 vCPUs (AMD EPYC, Intel Xeon).", "r²SCAN relaxation of the perfect cell in VASP, with core levels (120 atoms): 295 s on 16 vCPUs (AMD EPYC).", "r²SCAN single point in VASP, and its Bader charges in critic2, 4 runs (120 atoms): 276 to 639 s each on 16 vCPUs (AMD EPYC).", "r²SCAN single points without a core hole and with each, in VASP, from a semilocal warm-up, 5 runs (120 atoms): 483 to 3,235 s each on 16 vCPUs (AMD EPYC, Intel Xeon).", "HSE06 single point without a core hole, in VASP, from a semilocal warm-up, 4 runs (120 atoms): 1,136 to 19,975 s each on 16 vCPUs (AMD EPYC).", "HSE06 single point with a core hole, in VASP, from a semilocal warm-up, 6 runs (120 atoms): 1,140 to 22,396 s each on 16 vCPUs (AMD EPYC, Intel Xeon).", "PBEsol single points without a core hole and with each, in VASP, from a semilocal warm-up, 5 runs (120 atoms): 191 to 1,143 s each on 16 vCPUs (AMD EPYC).", "PBEsol single point without a core hole, in VASP, from a semilocal warm-up (120 atoms): 118 s on 16 vCPUs (AMD EPYC).", "HSE06 single point in VASP, with no result as it passed its time limit: 25,204 s on 16 vCPUs (AMD EPYC)."]}